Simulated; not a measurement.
{"formula": "C8H12CoN2O4S", "space_group": "Pmc2_1", "property": "effective masses", "method": {"name": "r²SCAN+rVV10 without spin–orbit coupling or phonons, as the bare bands' conductivity masses, averaged over each edge's carriers at 300 K", "program": "The DFT code and BoltzTraP2 26.3.1", "known_error": "We have no test on magnets or on bands as narrow as its electrons' and holes', whose masses depend strongly on the functional, and whose real carriers often hop as small polarons."}, "notes": ["A carrier's mass is the harmonic mean over directions.", "The distance to the next band is the least at one k-point, among the states within 0.1 eV of the edge.", "A density-of-states mass is that of one band with both spins which would hold as many carriers.", "The moments are held in their order, which a real crystal may have lost at 300 K. Another order, even of nearly the same energy, can halve or double a heavy mass.", "Values are capped at 50 mₑ. A heavier mass is only rough, and the interpolation's noise can make it far too light.", "The remaining notes are on the crystal's structure and ground state.", "Without a U, the gap in r²SCAN+rVV10 of a compound with moments on an open d shell can be several times too narrow.", "r²SCAN+rVV10 can choose the wrong magnetic order, or give one to a crystal that really has none."], "caution": "Some of these results are doubtful; see the notes after them.", "values": {"electron_mass_mₑ": 33, "electron_masses_by_direction_mₑ": {"along b": 16, "along c": 40, "along a": "over 50"}, "electron_density_of_states_mass_mₑ": 9.2, "effective_density_of_conduction_states_at_300_K_per_cm3": 7e+20, "conduction_bottom_at": "Γ", "distance_to_the_next_conduction_band_of_its_spin_eV": 0.0, "distance_to_the_conduction_bottom_of_the_other_spin_eV": 1.51, "hole_mass_mₑ": 8.9, "hole_masses_by_direction_mₑ": {"along c": 3.9, "along b": 13, "along a": "over 50"}, "hole_density_of_states_mass_mₑ": 5.1, "effective_density_of_valence_states_at_300_K_per_cm3": 2.9e+20, "valence_top_at": "Γ", "distance_to_the_next_valence_band_of_its_spin_eV": 0.03, "distance_to_the_valence_top_of_the_other_spin_eV": 0.61}, "structure": {"cell": {"a": 10.743, "b": 4.759, "c": 9.691}, "sites": [["N", "4c", 0.3452, 0.045, 0], ["H", "2a", 0, 0.1376, 0.359], ["H", "2a", 0, 0.3933, 0.7125], ["H", "4c", 0.1997, 0.4199, 0.127], ["H", "4c", 0.215, 0.219, 0.4065], ["H", "4c", 0.2448, 0.0963, 0.8196], ["H", "4c", 0.335, 0.0146, 0.6002], ["H", "4c", 0.3685, 0.2528, 0.0042], ["Co", "2b", 0.5, 0.151, 0.4141], ["C", "2a", 0, -0.0292, 0.4356], ["C", "2a", 0, 0.4443, 0.1338], ["C", "4c", 0.1133, 0.131, 0.9839], ["C", "4c", 0.1129, 0.3405, 0.0846], ["C", "4c", 0.2295, 0.0059, 0.9221], ["O", "2b", 0.5, 0.106, 0.7448], ["O", "2b", 0.5, 0.4644, 0.5735], ["O", "4c", 0.3892, 0.4549, 0.2903], ["S", "2b", 0.5, 0.4148, 0.7249]], "relaxed_in": "r²SCAN+rVV10", "starting_structure": "a measured one from the Crystallography Open Database"}, "ground_state": {"method": "r²SCAN+rVV10", "program": "dft", "energy_above_hull_meV_per_atom": 163, "magnetic_order": "ferromagnetic", "kind_of_order_is_decided_in_this_method": false}, "notes_on_the_results": {"notes": ["Electrons, whose edge lies at Γ: 15.7 mₑ along b, 39.8 along c and 570 along a, with a harmonic mean of 33.1. Their density-of-states mass, that of one band with both spins which would hold as many carriers as all their valleys do, is 9.22 mₑ. At the edge's own wavevector, the next band of its spin lies 0.04 eV higher. Among the states within 0.1 eV of the edge, that vertical distance falls to zero. The other spin's edge lies about 1.51 eV higher.", "Holes, whose edge lies at Γ: 3.88 mₑ along c, 12.9 along b and over 590 along a, with a harmonic mean of 8.91. Their density-of-states mass, that of one band with both spins which would hold as many carriers as all their valleys do, is 5.08 mₑ. At the edge's own wavevector, the next band of its spin lies 0.26 eV lower. Among the states within 0.1 eV of the edge, that vertical distance falls to about 0.03 eV. The other spin's edge lies about 0.61 eV lower.", "The gap of these bands, 1.67 eV, is well under HSE06's, 4.70, but HSE06 can overstate the gaps of such compounds, so either may be the nearer.", "The remaining notes are on the crystal's structure and ground state.", "The magnetic order is undecided, since the lowest states are too close to rank with confidence."]}, "run_times": {"this_property": ["r²SCAN+rVV10 single point with band energies, 6 runs (56 atoms, 84 k-points, spin-polarised): from 66 s (bands at 28 k-points) to 4.2 min (bands at 320 k-points) on 16 vCPUs (AMD EPYC), summing to 14 min.", "BoltzTraP2, band interpolation and Boltzmann transport (56 atoms, 6 bands, 174 irreducible k-points): 3 s on 4 vCPUs (Intel Xeon).", "Together these used 3.7 vCPU-hours."]}}